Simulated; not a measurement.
{"formula": "Rb3Ca2NpS6", "space_group": "C2/m", "property": "effective masses", "method": {"name": "r²SCAN+rVV10 without spin–orbit coupling or phonons, as the bare bands' conductivity masses, averaged over each edge's carriers at 300 K", "program": "The DFT code and BoltzTraP2 26.3.1"}, "notes": ["A carrier's mass is the harmonic mean over directions.", "The distance to the next band is the least at one k-point, among the states within 0.1 eV of the edge.", "A density-of-states mass is that of one band with both spins which would hold as many carriers.", "The moments are held in their order, which a real crystal may have lost at 300 K. Another order, even of nearly the same energy, can halve or double a heavy mass.", "In reality an actinide's 5f bands are much changed by spin–orbit coupling and by correlation, which are left out, so the figures for any edge that is made of them are only a rough guide.", "Coordinates of k are in the reciprocal axes of the conventional cell.", "The remaining notes are on the crystal's structure and ground state.", "A partly filled 5f shell has several states in r²SCAN, and a calculation can end in one that is up to 0.1 eV per atom above the lowest, with another gap and another ranking of the magnetic orders.", "The ground state's moments on neptunium are the spins alone, without the orbital moments that spin–orbit coupling brings. The real moments on neptunium, and their order, may be quite different, or they may vanish.", "r²SCAN puts the filled 5f levels of neptunium too high and the empty ones too low, so the real gap may be much wider than r²SCAN's.", "r²SCAN+rVV10 can choose the wrong magnetic order, or give one to a crystal that really has none."], "caution": "Some of these results are doubtful; see the notes after them.", "values": {"electron_mass_mₑ": 4.4, "electron_masses_by_direction_mₑ": {"along b": 3.3, "at 4° from a": 4.0, "at 4° from the normal to the ab plane": 7.9}, "electron_density_of_states_mass_mₑ": 4.1, "effective_density_of_conduction_states_at_300_K_per_cm3": 2.1e+20, "conduction_bottom_at": "zone-boundary point k = (0, 1, 0)", "distance_to_the_next_conduction_band_of_its_spin_eV": 0.03, "distance_to_the_conduction_bottom_of_the_other_spin_eV": 0.91, "hole_mass_mₑ": 6.2, "hole_masses_by_direction_mₑ": {"along c": 3.5, "normal to the bc plane": 6.9, "along b": 19}, "hole_density_of_states_mass_mₑ": 4.6, "effective_density_of_valence_states_at_300_K_per_cm3": 2.5e+20, "valence_top_at": "near k = (0.56, 0.01, −0.4)", "distance_to_the_next_valence_band_of_its_spin_eV": 0.07, "distance_to_the_valence_top_of_the_other_spin_eV": 0.61}, "structure": {"cell": {"a": 7.109, "b": 12.22, "c": 7.913, "beta": 107.11}, "sites": [["Rb", "2a", 0, 0, 0], ["Rb", "4g", 0, 0.3264, 0], ["Ca", "4h", 0, 0.166, 0.5], ["Np", "2d", 0, 0.5, 0.5], ["S", "4i", 0.254, 0, 0.695], ["S", "8j", 0.2208, 0.3449, 0.693]], "relaxed_in": "r²SCAN+rVV10", "starting_structure": "a calculated one from the Alexandria database"}, "ground_state": {"method": "r²SCAN+rVV10", "program": "dft", "energy_above_hull_meV_per_atom": 18, "magnetic_order": "ferromagnetic", "kind_of_order_is_decided_in_this_method": false}, "notes_on_the_results": {"notes": ["HSE06 puts the conduction bottom at zone-boundary point k = (0, 0, 0.5), so the electrons' masses may differ from these.", "HSE06 puts the valence top near k = (0.67, 0, −0.33), so the holes' masses may differ from these.", "The gap of these bands, 0.83 eV, is well under HSE06's, 1.91, so their edges may be other states than the real ones, or have other shapes.", "The remaining notes are on the crystal's structure and ground state.", "The magnetic order is undecided, since the lowest states are too close to rank with confidence.", "The magnetic order is in doubt, since the runs that ranked the orders may have filled the orbitals differently."], "on_the_method": {"known_error": "We have no test on magnets or on bands as narrow as its electrons' and holes', whose masses depend strongly on the functional, and whose real carriers often hop as small polarons."}}, "run_times": {"this_property": ["r²SCAN+rVV10 single point with band energies, 6 runs (12 atoms, 135 k-points, spin-polarised): from 33 s (bands at 2 k-points) to 93 s (bands at 283 k-points) on 16 vCPUs, summing to 5.7 min.", "BoltzTraP2, band interpolation and Boltzmann transport (12 atoms, 6 bands, 478 irreducible k-points): 7 s on 4 vCPUs (AMD EPYC).", "Together these used 91 vCPU-minutes."]}}